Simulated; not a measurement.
{"material": "amorphous SiO₂/largely crystalline HfO₂ with an oxide layer of 50% In and 50% Ti", "family": "dipole layers between amorphous silica and largely crystalline hafnia", "design": {"dopant": "In", "codopant": "Ti", "share": 50}, "added_cations_1e14_per_cm2": {"In": 3.63, "Ti": 3.63}, "method": "Learned potentials made this structure. NEP89 quenched the two films, and PET-MAD relaxed them, and then, with every mass set to 25 u, melted the middle of the stack at 5000 K, held it at 3200 K for 4.5 ps, cooled it to 1400 K in 9 ps and then to 100 K, and relaxed it. r²SCAN at 500 eV (PAW, Γ point, dipole correction) then relaxed it for up to 12 steps, towards 0.12 eV/Å. Atoms tagged 0 stayed where the potentials put them, and those tagged 2 moved as one body. The undoped stacks' and crystalline oxides' values were calculated beforehand in the DFT code, with the same PAW files. A threshold shift is the vacuum step of a blank, which is the same stack with a layer of HfO₂, less this stack's.", "check_against_measurements": "This method missed its check: for six elements, differences between mean shifts were 0.32 V off, where 0.25 was allowed and predicting no change gives 0.44. That supports a large change's direction, and not its size. The other quantities are unchecked. No measured shift was compared for In. Measured with Ti alone, in other stacks: about +0.25 V for 1 nm of its oxide (Maeng et al., Applied Physics Letters 96, 082905, 2010).", "limits": "There is no silicon channel, gate metal or fixed charge, and the layer was put at the interface by hand. The potentials have no explicit long-range electrostatics. PET-MAD's energies favour large dipoles more than r²SCAN's do, so it probably exaggerates differences between layers. The slab's free faces can set its gap. The melt's height is fixed by an assumed volume for each oxide, which the added thickness mostly repeats.", "note": "This is one small glass. Its step scatters from glass to glass by 0.6 to 1.2 V, depending on the layer, so only the mean of many is a prediction. A state's shares are as the DFT code divides it among the atoms, and another division would give other shares.", "zero_of_the_shifts": "The blank only adds HfO₂ to HfO₂, which should shift nothing, yet its vacuum step lies 0.26 ± 0.05 V from that of the stack with no layer, for an unknown cause. So the zero of these shifts is unsure by about that much, and those from the blank were mostly more negative than the measured ones. This layer's mean shift is negative from the blank and positive from the stack with no layer, so the calculation doesn't show which way it moves a threshold.", "threshold_shift_of_all_cells_V": {"mean": -0.048, "standard_error": 0.059, "cells": 126, "mean_from_the_stack_with_no_layer": 0.223}, "r2SCAN": {"vacuum_step_hafnia_less_silica_eV": -0.986, "slab_gap_eV": 2.597, "highest_filled_state_shares": {"O": 0.95, "Si": 0.0, "Hf": 0.05, "In": 0.0, "Ti": 0.0}, "lowest_empty_state_shares": {"O": 0.37, "Si": 0.01, "Hf": 0.03, "In": 0.24, "Ti": 0.35}, "threshold_shift_V": -0.607, "largest_force_left_eV_per_angstrom": 1.042, "dopants": {"In": {"effective_coordination_number": 5.02, "oxygen_bond_angstrom": 2.155, "share_of_its_oxygens_on_Si": 0.25, "share_of_its_oxygens_on_Hf": 0.69}, "Ti": {"effective_coordination_number": 4.41, "oxygen_bond_angstrom": 1.876, "share_of_its_oxygens_on_Si": 0.06, "share_of_its_oxygens_on_Hf": 0.75}}, "Si_O_Si_bridges": 42, "oxygens_on_one_Si": 12, "O_O_bonds": 0}, "structure_from_the_learned_potentials": {"cell_angstrom": [10.5, 10.5, 29.0], "elements": "O O O Si O O Si O O Si Si Si O O Si Si O Si O Si O Si Si Si O O Si O Si O O O Si Si O O Si O O Si O O Si O O O O O O O O O O Si O Si Si O O Si O O O O O O O O Si O O O O O O O Hf Hf Hf Hf Hf Hf O Hf O Hf O O O O Hf O Hf O O O Hf O O Hf O O O O O O Hf Hf O O O O Hf Hf O O O O O O O O O O Hf O O O O O Hf Hf Hf Hf O Hf O Hf O O O O O Hf O In In O O O In O In O Ti O O Ti Ti O Ti O O O O O", "tags": "1001000010000011101111011111001000101000010000101111001100011000011101012112222121111112122211222211221111112121212121112122212122112222121212211111111111111111111111", "positions_angstrom": [[0.647, 9.914, 15.137], [1.394, 6.51, 7.461], [8.62, 4.161, 5.203], [0.39, 6.358, 10.944], [8.257, 10.079, 8.743], [5.277, 7.773, 5.675], [3.845, 8.242, 6.243], [9.301, 0.424, 6.642], [5.455, 8.002, 10.348], [4.896, 7.31, 8.954], [1.675, 0.043, 8.829], [8.517, 4.153, 8.331], [9.757, 8.275, 7.375], [2.667, 0.768, 7.792], [8.573, 10.064, 10.363], [7.035, 2.243, 11.227], [3.895, 2.328, 9.923], [6.628, 7.547, 6.529], [4.145, 5.973, 9.579], [2.235, 7.748, 12.859], [1.489, 2.49, 11.676], [7.051, 9.228, 14.113], [4.367, 3.67, 6.246], [6.719, 7.787, 11.393], [10.119, 10.096, 10.854], [9.724, 5.442, 11.604], [8.208, 5.059, 11.166], [1.46, 8.158, 18.678], [2.022, 5.938, 6.078], [6.277, 7.185, 8.096], [7.979, 8.63, 10.853], [3.202, 4.806, 6.112], [3.911, 0.792, 6.781], [8.727, 9.536, 7.293], [6.436, 2.545, 9.712], [3.847, 7.892, 7.847], [9.764, 0.063, 14.569], [3.892, 2.138, 5.823], [4.679, 3.568, 7.835], [0.535, 7.675, 8.181], [0.061, 2.708, 6.372], [8.009, 3.52, 11.606], [7.195, 4.681, 5.874], [7.486, 8.92, 6.461], [1.434, 8.998, 8.425], [0.747, 5.16, 5.361], [6.438, 8.317, 12.896], [3.81, 9.864, 6.0], [10.459, 7.152, 9.613], [7.816, 0.827, 11.063], [0.828, 7.275, 12.188], [2.25, 9.324, 12.656], [7.202, 4.192, 7.412], [10.064, 4.243, 6.023], [7.113, 6.19, 11.577], [3.235, 5.594, 10.86], [5.148, 2.332, 8.764], [7.341, 6.294, 5.812], [0.371, 0.977, 8.628], [3.181, 2.592, 11.367], [2.288, 0.162, 10.277], [2.702, 7.331, 5.489], [9.688, 4.899, 7.474], [8.979, 2.593, 8.448], [5.714, 4.137, 5.396], [1.673, 5.462, 10.482], [3.581, 4.208, 11.686], [8.209, 5.068, 9.571], [9.943, 1.676, 7.496], [3.389, 6.738, 12.045], [5.21, 1.019, 7.777], [2.54, 7.236, 14.332], [9.993, 0.883, 23.797], [1.1, 6.544, 16.859], [3.508, 5.008, 17.336], [1.243, 3.276, 21.781], [2.996, 4.694, 22.262], [1.243, 2.031, 23.368], [8.249, 7.276, 23.372], [1.219, 3.408, 19.577], [6.495, 4.695, 22.261], [8.662, 2.491, 19.83], [9.066, 6.124, 17.178], [7.937, 5.664, 18.794], [3.86, 7.895, 16.784], [4.945, 1.557, 14.008], [4.074, 6.864, 19.18], [8.255, 8.525, 21.789], [7.911, 0.932, 18.68], [1.245, 5.804, 21.981], [9.996, 9.94, 22.275], [1.247, 8.526, 21.788], [7.863, 1.86, 16.906], [2.86, 4.528, 20.09], [9.999, 8.572, 23.751], [2.995, 8.574, 23.745], [8.244, 2.029, 23.367], [2.993, 3.326, 23.737], [9.437, 3.876, 14.689], [4.682, 4.791, 19.262], [9.994, 3.325, 23.742], [4.744, 0.556, 21.978], [9.186, 7.162, 19.488], [6.737, 7.688, 18.577], [10.433, 1.758, 19.557], [3.157, 9.821, 20.115], [4.867, 8.731, 19.6], [1.305, 10.356, 19.452], [4.746, 5.808, 21.974], [2.411, 1.749, 19.642], [6.492, 3.325, 23.732], [9.978, 9.819, 20.182], [2.993, 9.942, 22.271], [5.76, 7.282, 16.622], [3.0, 6.131, 23.79], [6.564, 4.86, 20.129], [8.247, 0.552, 21.982], [9.842, 4.311, 20.03], [4.969, 10.091, 18.169], [6.252, 2.262, 15.869], [2.994, 0.886, 23.793], [6.824, 8.417, 15.507], [1.242, 0.554, 21.984], [4.742, 3.282, 21.778], [6.494, 9.943, 22.27], [8.241, 3.495, 18.096], [6.496, 6.132, 23.789], [9.351, 9.01, 17.697], [8.25, 3.276, 21.78], [8.247, 5.805, 21.978], [1.177, 0.271, 11.872], [3.969, 1.254, 18.474], [4.743, 2.031, 23.362], [4.748, 7.278, 23.368], [9.995, 6.13, 23.794], [9.996, 4.691, 22.266], [10.276, 1.016, 13.308], [1.246, 7.277, 23.373], [5.083, 2.927, 18.639], [6.497, 8.574, 23.742], [6.51, 9.716, 20.242], [4.746, 8.53, 21.786], [6.492, 0.885, 23.791], [8.251, 9.06, 19.46], [9.087, 0.976, 15.731], [0.426, 3.05, 13.563], [10.394, 5.072, 15.968], [1.076, 3.762, 17.535], [5.323, 5.918, 15.203], [6.267, 0.108, 14.156], [5.342, 4.056, 16.291], [2.061, 0.127, 17.645], [3.592, 5.495, 14.072], [1.689, 4.555, 14.725], [2.351, 3.452, 16.197], [6.206, 5.424, 17.636], [1.397, 2.084, 15.288], [10.286, 7.548, 17.969], [2.721, 6.937, 17.729], [4.07, 3.503, 14.7], [2.085, 0.421, 15.786], [8.674, 9.496, 14.001], [3.432, 2.124, 16.792], [3.539, 1.53, 12.528], [6.001, 2.244, 12.435], [3.578, 0.265, 14.911]]}, "structure_after_r2SCAN": {"cell_angstrom": [10.5, 10.5, 29.0], "elements": "O O O Si O O Si O O Si Si Si O O Si Si O Si O Si O Si Si Si O O Si O Si O O O Si Si O O Si O O Si O O Si O O O O O O O O O O Si O Si Si O O Si O O O O O O O O Si O O O O O O O Hf Hf Hf Hf Hf Hf O Hf O Hf O O O O Hf O Hf O O O Hf O O Hf O O O O O O Hf Hf O O O O Hf Hf O O O O O O O O O O Hf O O O O O Hf Hf Hf Hf O Hf O Hf O O O O O Hf O In In O O O In O In O Ti O O Ti Ti O Ti O O O O O", "tags": "1001000010000011101111011111001000101000010000101111001100011000011101012112222121111112122211222211221111112121212121112122212122112222121212211111111111111111111111", "positions_angstrom": [[0.737, 9.935, 14.35], [1.394, 6.51, 7.461], [8.62, 4.161, 5.203], [0.409, 6.32, 10.923], [8.257, 10.079, 8.743], [5.277, 7.773, 5.675], [3.845, 8.242, 6.243], [9.301, 0.424, 6.642], [5.436, 7.994, 10.334], [4.896, 7.31, 8.954], [1.675, 0.043, 8.829], [8.517, 4.153, 8.331], [9.757, 8.275, 7.375], [2.667, 0.768, 7.792], [8.632, 10.02, 10.349], [7.07, 2.196, 11.182], [3.916, 2.284, 9.9], [6.628, 7.547, 6.529], [4.159, 5.943, 9.528], [2.31, 7.734, 12.757], [1.472, 2.462, 11.553], [7.114, 9.197, 13.952], [4.367, 3.67, 6.246], [6.722, 7.774, 11.336], [10.188, 9.994, 10.815], [9.75, 5.386, 11.627], [8.214, 5.039, 11.172], [1.428, 8.183, 18.428], [2.022, 5.938, 6.078], [6.277, 7.185, 8.096], [7.994, 8.59, 10.801], [3.202, 4.806, 6.112], [3.911, 0.792, 6.781], [8.727, 9.536, 7.293], [6.459, 2.549, 9.69], [3.847, 7.892, 7.847], [9.737, 0.05, 14.148], [3.892, 2.138, 5.823], [4.679, 3.568, 7.835], [0.535, 7.675, 8.181], [0.061, 2.708, 6.372], [8.015, 3.496, 11.631], [7.195, 4.681, 5.874], [7.486, 8.92, 6.461], [1.434, 8.998, 8.425], [0.747, 5.16, 5.361], [6.368, 8.337, 12.795], [3.81, 9.864, 6.0], [10.453, 7.104, 9.597], [7.886, 0.81, 11.023], [0.874, 7.257, 12.136], [2.483, 9.247, 12.379], [7.202, 4.192, 7.412], [10.064, 4.243, 6.023], [7.131, 6.181, 11.566], [3.243, 5.526, 10.789], [5.148, 2.332, 8.764], [7.341, 6.294, 5.812], [0.371, 0.977, 8.628], [3.152, 2.55, 11.316], [2.297, 0.204, 10.265], [2.702, 7.331, 5.489], [9.688, 4.899, 7.474], [8.979, 2.593, 8.448], [5.714, 4.137, 5.396], [1.67, 5.404, 10.443], [3.6, 4.155, 11.611], [8.226, 5.054, 9.583], [9.943, 1.676, 7.496], [3.416, 6.658, 11.975], [5.21, 1.019, 7.777], [2.576, 7.258, 14.254], [9.969, 0.93, 23.41], [1.143, 6.526, 16.64], [3.598, 5.254, 17.118], [1.22, 3.323, 21.394], [2.972, 4.74, 21.875], [1.22, 2.077, 22.982], [8.226, 7.322, 22.985], [1.214, 3.403, 19.215], [6.472, 4.741, 21.875], [8.597, 2.371, 19.438], [9.125, 6.088, 16.9], [8.15, 5.463, 18.572], [4.008, 8.011, 16.676], [5.004, 1.489, 13.951], [4.01, 6.946, 19.022], [8.231, 8.571, 21.403], [7.967, 0.971, 18.149], [1.222, 5.85, 21.595], [9.973, 9.986, 21.888], [1.223, 8.572, 21.402], [8.054, 2.012, 16.341], [2.836, 4.537, 19.729], [9.976, 8.618, 23.364], [2.971, 8.62, 23.358], [8.221, 2.075, 22.98], [2.969, 3.373, 23.35], [9.336, 3.43, 14.977], [4.675, 4.964, 19.007], [9.97, 3.371, 23.355], [4.72, 0.602, 21.591], [9.109, 7.201, 19.148], [6.586, 7.947, 18.186], [10.394, 1.8, 19.222], [3.135, 9.899, 19.734], [4.882, 8.857, 19.167], [1.282, 10.266, 19.053], [4.723, 5.854, 21.587], [2.34, 1.763, 19.21], [6.469, 3.372, 23.346], [9.913, 9.87, 19.802], [2.969, 9.988, 21.884], [5.854, 7.238, 16.324], [2.976, 6.178, 23.403], [6.582, 4.854, 19.794], [8.223, 0.598, 21.596], [9.782, 4.387, 19.618], [4.968, 10.3, 17.818], [6.356, 2.42, 15.446], [2.971, 0.932, 23.406], [7.06, 8.336, 15.317], [1.219, 0.6, 21.597], [4.718, 3.328, 21.392], [6.471, 9.989, 21.884], [8.314, 3.49, 17.748], [6.473, 6.178, 23.402], [9.412, 8.996, 17.317], [8.227, 3.323, 21.394], [8.224, 5.851, 21.591], [1.239, 0.212, 11.885], [3.983, 1.393, 18.17], [4.72, 2.078, 22.976], [4.724, 7.324, 22.982], [9.972, 6.176, 23.408], [9.973, 4.738, 21.88], [10.056, 1.124, 12.941], [1.223, 7.323, 22.986], [5.045, 3.107, 18.153], [6.474, 8.62, 23.355], [6.509, 9.865, 19.864], [4.722, 8.576, 21.399], [6.469, 0.931, 23.404], [8.198, 9.118, 19.02], [9.187, 0.79, 15.437], [0.189, 3.08, 13.277], [10.456, 5.006, 15.802], [1.178, 3.674, 17.148], [5.391, 5.867, 14.932], [6.372, 0.089, 14.123], [5.356, 4.093, 16.157], [1.892, 0.028, 17.202], [3.578, 5.5, 13.948], [1.508, 4.482, 14.338], [2.305, 3.21, 15.68], [6.356, 5.497, 17.402], [1.444, 1.914, 14.778], [10.302, 7.537, 17.69], [2.802, 6.95, 17.47], [3.976, 3.525, 14.59], [2.14, 0.241, 15.395], [8.699, 9.434, 13.608], [3.406, 1.932, 16.373], [3.503, 1.529, 12.515], [6.003, 2.138, 12.357], [3.698, 0.021, 14.683]]}, "run_times": ["melt and quench of 2 cells with the learned potential PET-MAD, 64 runs (166 atoms): 2,006 to 6,057 s each on 4 vCPUs (AMD EPYC, Intel Xeon).", "r²SCAN relaxation, 127 runs (166 atoms): 87 to 971 s each on 16 vCPUs (AMD EPYC, Intel Xeon).", "HSE06 single point, 4 runs (166 atoms): 554 to 1,938 s each on 16 vCPUs (AMD EPYC, Intel Xeon)."]}